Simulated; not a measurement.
{"formula": "RuGe", "space_group": "P2_13", "property": "Seebeck coefficient against doping and temperature", "of": {"carriers": "electrons"}, "method": {"name": "Boltzmann equation at a constant relaxation time, on HSE06's bands with spin–orbit coupling, as our own script fitted them to its levels and r²SCAN's", "program": "The DFT code and BoltzTraP2 26.3.1", "known_error": "In our tests on five undoped semimetals at 300 K, it had the wrong sign in two, and missed the measured coefficients by 8 to 79 μV/K, while it gave another, Fe₂VAl, a false gap of about 1 eV. In our tests on 16 doped crystals with gaps under 1 eV in r²SCAN, it missed 66 measured coefficients by 20 μV/K in the median, and nine in ten by under 70."}, "notes": ["BoltzTraP2 interpolated the bands from 153 k-points that symmetry leaves distinct, and misses further points near the edges by about 1 meV.", "In an intermetallic compound of a transition metal, HSE06 can make the gap far too wide.", "The undoped values hang on the gap, and the coefficient above all on the assumption that electrons and holes have the same relaxation time. At 300 K they hold only for a perfect crystal, since a real one's defects can outnumber so few carriers. At 300 K the coefficient can be tens of μV/K off, since the sums count no state over 18 kT from the Fermi level.", "Each mass is that of one parabolic band with as many electrons and the same conductivity or Seebeck coefficient. Those are of the electrons alone, and count the undoped crystal's own among them.", "While one sign of carrier conducts, the coefficient depends on how the relaxation time changes with energy, and not on its length. The second set of values has scattering in proportion to the density of states, which in doped crystals missed measurements by more, nearly always falling short, and sometimes had the wrong sign.", "Doping only moves the Fermi level in the static crystal's bands, which is crude at 10²¹ per cm³. Phonon drag and polarons are left out, and whether the crystal can be so doped or so heated isn't calculated.", "The remaining notes are on the crystal's structure and ground state.", "In an intermetallic compound, boride, carbide or silicide of a transition metal, the gap in r²SCAN can be too wide as well as too narrow."], "caution": "Some of these results are doubtful; see the notes after them.", "structure": {"cell": {"a": 4.854}, "sites": [["Ru", "4a", 0.3727, 0.3727, 0.3727], ["Ge", "4a", 0.6639, 0.6639, 0.6639]], "relaxed_in": "r²SCAN", "starting_structure": "a calculated one from the Materials Project"}, "values": {"net_doping_per_cm3": [1e+18, 1e+19, 1e+20, 1e+21], "seebeck_coefficient_microvolt_per_K": {"300 K": [-768, -570, -372, -176], "600 K": [9, -315, -424, -232], "900 K": [41, 9, -236, -255]}, "seebeck_coefficient_with_scattering_by_density_of_states_microvolt_per_K": {"300 K": [-747, -551, -354, -161], "600 K": [292, -13, -404, -227], "900 K": [224, 206, -38, -246]}, "conductivity_over_relaxation_time_1e18_per_ohm_m_s": {"300 K": [0.013, 0.13, 1.3, 13], "600 K": [0.17, 0.21, 1.2, 12], "900 K": [1.5, 1.5, 1.8, 11]}, "undoped_seebeck_coefficient_microvolt_per_K": {"300 K": 109, "600 K": 52, "900 K": 44}, "undoped_seebeck_coefficient_with_scattering_by_density_of_states_microvolt_per_K": {"300 K": 624, "600 K": 316, "900 K": 226}, "undoped_conductivity_over_relaxation_time_1e18_per_ohm_m_s": {"300 K": 0.00046, "600 K": 0.18, "900 K": 1.5}, "undoped_carriers_of_each_sign_per_cm3": {"300 K": 1.4e+16, "600 K": 6e+18, "900 K": 5.4e+19}, "fermi_level_above_the_conduction_band_bottom_eV": {"300 K": [-0.17, -0.11, -0.05, 0.02], "600 K": [-0.29, -0.26, -0.15, -0.02], "900 K": [-0.31, -0.3, -0.25, -0.07]}, "conductivity_mass_in_electron_masses": {"300 K": [2.1, 2.1, 2.1, 2.1], "600 K": [2.3, 2.3, 2.3, 2.3], "900 K": [2.5, 2.5, 2.5, 2.5]}, "seebeck_mass_in_electron_masses": {"300 K": [8.4, 8.4, 8.3, 7.8], "600 K": [6.6, 6.6, 6.6, 6.3], "900 K": [5.5, 5.5, 5.5, 5.3]}, "highest_power_factor_over_relaxation_time_1e10_W_per_m_K2_s": {"300 K": 41, "600 K": 65, "900 K": 74}, "doping_at_that_power_factor_per_cm3": {"300 K": 1e+21, "600 K": 1e+21, "900 K": 1e+21}, "seebeck_coefficient_at_that_power_factor_microvolt_per_K": {"300 K": -176, "600 K": -232, "900 K": -255}, "gap_of_these_bands_eV": 0.52}, "ground_state": {"method": "r²SCAN", "program": "dft", "energy_above_hull_meV_per_atom": 7, "magnetic_order": "none"}, "notes_on_the_results": {"notes": ["The bands are r²SCAN's, corrected by a fit to HSE06's own levels at 50 k-points. Near the edges the fit misses a point that is left out of it by about 7 meV, on average.", "The bands have a gap of 0.52 eV, against a gap of 0.11 eV in r²SCAN with spin–orbit coupling. HSE06 was made self-consistent on a thin k-mesh, which can widen a narrow gap by about 0.05 eV.", "Within 0.3 eV of their bottom, the conduction bands have minima at a point near k = (0.4, 0.03, 0) (6 valleys, with one spin), at a point near k = (0.38, 0, 0.1) (one valley, with one spin, 0.08 eV higher) and at a point near k = (0.44, 0, 0) (6 valleys, with one spin, 0.13 eV higher). Here k is in the reciprocal axes of the conventional cell. Valleys with a barrier of under 15 meV between them count as one. Where the coupling parts the spins, a valley that is named for a point may lie beside it.", "The undoped crystal's own electrons and holes change the coefficient by 10 μV/K or more up to 10¹⁹ per cm³ at 600 K and up to 10²⁰ at 900 K, and the second set's often at heavier doping and lower temperature too. Those values, of which some even have their sign reversed, hang on the gap, and on giving electrons and holes the same relaxation time.", "The highest power factor is sought among the dopings of 10¹⁷ to 10²¹ per cm³ that give the coefficient the carriers' own sign, and leave the Fermi level within 0.5 eV of the gap. At 300, 600 and 900 K it is still rising at one of those limits.", "The remaining notes are on the crystal's structure and ground state.", "Learned potentials relaxed some other structures of this formula and put them higher, and DFT didn't calculate them, so one may still be lower."]}, "run_times": {"this_property": ["r²SCAN+SOC single point with band energies, 4 runs (8 atoms, 250 k-points): from 19 s (bands at 35 k-points) to 59 s (bands at 73 k-points) on 16 vCPUs, summing to 2.5 min.", "r²SCAN+SOC single point with band energies, 3 runs (8 atoms, 250 k-points): from 43 s to 51 s (both of those: bands at 6 k-points) on 4 vCPUs (AMD EPYC), summing to 2.4 min.", "Gaussian-process model of a hybrid's correction to the bands, 4 runs: 1 to 2 s each on 4 vCPUs (AMD EPYC), summing to 6 s.", "HSE06+SOC single point with band energies, 3 runs (8 atoms, 32 k-points, light settings): from 4.4 min to 6.3 min (both of those: bands at 13 k-points) on 16 vCPUs (AMD EPYC), summing to 17 min.", "BoltzTraP2, band interpolation and Boltzmann transport (8 atoms, 18 bands, 153 irreducible k-points): 6 s on 4 vCPUs (AMD EPYC).", "BoltzTraP2, band interpolation and search for valleys (8 atoms, 18 bands, 153 irreducible k-points): 2 s on 4 vCPUs (AMD EPYC).", "Together these used 5.3 vCPU-hours."]}}